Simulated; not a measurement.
{"formula": "Ca2Ir4GaGe3", "space_group": "P-4m2", "property": "Bader charges", "method": {"name": "r²SCAN, with Bader's analysis of the density", "program": "our DFT code", "known_error": "In our tests on over 100 crystals, our DFT code's and VASP's mean charges of an element differed by 0.01 e in the median, and by about 0.3 e at most, in perchlorates, where our DFT code's match a calculation with all the electrons."}, "notes": ["Sites are numbered by element in the order of the structure's list, and are given only where an element's atoms differ by 0.05 e or more.", "A Bader charge is not an oxidation state: in a salt it's usually smaller, and in an alloy it also counts how the atoms share the space.", "Our own script averages the atoms' charges, and gives any maximum of the density on a bond between two like atoms of a non-metal or metalloid to those atoms.", "Electrons between the atoms, as in an electride, count as an atom's unless the density has a maximum there.", "The values leave out spin–orbit coupling."], "structure": {"cell": {"a": 4.175, "c": 10.286}, "sites": [["Ca", "2g", 0, 0.5, 0.2473], ["Ir", "1a", 0, 0, 0], ["Ir", "1b", 0.5, 0.5, 0], ["Ir", "2g", 0, 0.5, 0.633], ["Ga", "1c", 0.5, 0.5, 0.5], ["Ge", "1d", 0, 0, 0.5], ["Ge", "2g", 0, 0.5, 0.8717]], "relaxed_in": "r²SCAN", "starting_structure": "a calculated one from the Alexandria database"}, "values": {"mean_charges_e": {"Ca": 1.45, "Ir": -1.12, "Ga": 0.58, "Ge": 0.33}, "charges_of_unlike_sites_e": {"Ir1": -0.86, "Ir2": -0.86, "Ir3": -1.38}, "mean_basin_volumes_Å3": {"Ca": 13.0, "Ir": 23.5, "Ga": 13.5, "Ge": 15.2}}, "ground_state": {"method": "r²SCAN", "program": "our DFT code", "energy_above_hull_meV_per_atom": 18, "magnetic_order": "none"}, "run_times": {"this_property": ["Our DFT code, r²SCAN single point with Bader charges (10 atoms, 486 k-points): 35 s on 4 vCPUs (AMD EPYC)."]}}